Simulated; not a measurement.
{"formula": "Sr5Mg2", "space_group": "C2/c", "property": "electric field gradients and quadrupole couplings", "method": {"name": "r²SCAN", "program": "dft", "known_error": "In our tests on 74 crystals, none a known magnet or with a U, 83 quadrupole couplings lay typically 10% from the measured ones, but small ones can be far off, and in four salts with nearly degenerate d orbitals Fe's Mössbauer splittings were mostly 1.6 to 3 times too large."}, "notes": ["The gradients are for atoms at rest. Vzz is the tensor's principal value of largest size. A coupling is the size of eQVzz/h, for the isotope's tabulated quadrupole moment Q (Stone, IAEA, INDC(NDS)-0833, 2021). A site's number counts its element's sites in the structure's order."], "caution": "Some of these results are doubtful; see the notes after them.", "structure": {"cell": {"a": 18.586, "b": 7.104, "c": 10.101, "beta": 98.58}, "sites": [["Sr", "4e", 0, 0.167, 0.25], ["Sr", "8f", 0.0983, 0.3406, 0.9271], ["Sr", "8f", 0.2209, 0.1175, 0.3219], ["Mg", "8f", 0.0984, 0.174, 0.58]], "relaxed_in": "r²SCAN", "starting_structure": "a calculated one from the Alexandria database"}, "values": {"sites": {"Sr1": {"Vzz_1e21_V_per_m2": -2.71, "asymmetry": 0.15, "isotope": "87Sr", "quadrupole_coupling_size_MHz": 20.0, "highest_NQR_line_MHz": 3.33}, "Sr2": {"Vzz_1e21_V_per_m2": -2.39, "asymmetry": 0.6, "isotope": "87Sr", "quadrupole_coupling_size_MHz": 17.6, "highest_NQR_line_MHz": 2.85}, "Sr3": {"Vzz_1e21_V_per_m2": 3.04, "asymmetry": 0.26, "isotope": "87Sr", "quadrupole_coupling_size_MHz": 22.4, "highest_NQR_line_MHz": 3.72}, "Mg": {"Vzz_1e21_V_per_m2": -0.52, "asymmetry": 0.13, "Vzz_axis": "at 38° to its shortest bond (to Sr)", "isotope": "25Mg", "quadrupole_coupling_size_MHz": 2.5, "highest_NQR_line_MHz": 0.748}}}, "ground_state": {"method": "r²SCAN", "program": "dft", "energy_above_hull_meV_per_atom": 64, "magnetic_order": "antiferromagnetic"}, "notes_on_the_results": {"notes": ["The run for the nuclei lost most of the crystal's weak moments, so its values aren't those of the magnetic state.", "At Mg, a coarser mesh of k-points changes the gradient by 25%.", "Among the atoms of Mg, Vzz lies along 2 different directions.", "At Sr1, Sr2 and Sr3, a coarser mesh of k-points may change the gradient by up to a quarter, or by 0.04 × 10²¹ V/m² where it is small.", "The remaining notes are on the crystal's structure and ground state.", "Only some starts reach its moments, and DFT often gives such a metal moments that the real one lacks, so this one's may not be real."]}, "run_times": {"this_property": ["r²SCAN single point with electric field gradients, 2 runs (14 atoms, spin-polarised): 15 min (360 k-points) and 31 min (162 k-points) on 16 vCPUs (AMD EPYC)."]}}